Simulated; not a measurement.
{"formula": "InSe", "space_group": "C2/m", "property": "point defect", "of": {"defect": "Sb on Se's site"}, "method": {"name": "DD-RSH-CAM supercell at one k-point, with the atoms held where r²SCAN+rVV10 left them after a search in PBEsol, and corrected for its size", "program": "VASP 6.6.1, with our DFT code for the band gap and the permittivities, and pydefect 0.10.1 for the correction", "known_error": "Four deep acceptors' levels were 0.4 to 1.2 eV deeper than measured."}, "notes": ["Charges from +3 to −1 were calculated, in a supercell of 48 atoms whose images lie 11.1 Å apart. There, at one mean-value k-point, away from Γ, VASP relaxed 14 defect structures with PBEsol, and then, with r²SCAN+rVV10, the best at each charge that the defect held. A relaxation stops, often at its first step in the second functional, once it is predicted to gain under 4 meV more in the first or 8 meV in the second, and that gain is counted. One that runs out of steps may have up to 50 meV left. The size correction (after Kumagai and Oba) uses a static permittivity of 11 to 20 by axis.", "Only the nearest neighbours are listed, so longer bonds may be left out.", "The remaining notes are on the crystal's structure and ground state.", "The gap in r²SCAN+rVV10 is typically 20 to 30% too narrow, by our tests."], "caution": "Some of these results are doubtful; see the notes after them.", "structure": {"cell": {"a": 11.752, "b": 4.106, "c": 4.711, "beta": 110.35}, "sites": [["In", "4i", 0.1131, 0, 0.4644], ["Se", "4i", 0.3424, 0, 0.8506]], "relaxed_in": "r²SCAN+rVV10", "starting_structure": "a calculated one from the Materials Project"}, "values": {"host_band_gap_eV": 1.68, "stable_charges": [3, 1, -1], "transition_levels": [{"charges": "+3/+1", "above_valence_band_eV": 0.14, "below_conduction_band_eV": 1.54}, {"charges": "+1/-1", "above_valence_band_eV": 0.42, "below_conduction_band_eV": 1.25}]}, "ground_state": {"method": "r²SCAN+rVV10", "program": "our DFT code", "energy_above_hull_meV_per_atom": 14, "magnetic_order": "none"}, "notes_on_the_results": {"notes": ["VASP then ran DD-RSH-CAM on six of the defect's structures and on the perfect cell, with the atoms held. Those are the states that were stable in r²SCAN or might become so, and the hybrid hasn't tested any other charge. The valence-band top is the perfect cell's highest level, moved by r²SCAN's step from its k-point to the true top, and the gap of 1.7 eV is DD-RSH-CAM's by our DFT code. DD-RSH-CAM's share of exact exchange falls from 100% at short range to 10% at long range, which is the inverse of the crystal's electronic permittivity, and is half way between at 0.4 Å.", "As the Fermi level rises through the gap, the defect's charge goes from +3 to +1, then −1. (+3/+1) lies 0.14 eV above the valence-band top and 1.54 eV below the conduction-band bottom. It takes more than one electron at once (negative U), and there the charge +2 lies 0.26 eV higher. (+1/−1) lies 0.42 eV above the valence-band top and 1.25 eV below the conduction-band bottom. It takes more than one electron at once (negative U), and there the charge 0 lies 0.19 eV higher.", "Counting from the valence-band top, the study from r²SCAN+rVV10's energies, in HSE06's gap of 1.6 eV, has (+3/+1) at 0.04 eV; (+1/−1) at 0.32 eV. That puts (+3/+1) 1.54 eV and (+1/−1) 1.26 eV below HSE06's conduction-band bottom.", "At a charge of −1, it has 5 In at 2.80 to 3.40 Å and 1 Se at 3.41 Å, where Se had 3 In at 2.68 Å and 1 Se at 3.47 Å, and lies 0.3 Å off the site. At a charge of +1, it has 1 Se at 2.64 Å and 2 In at 2.82 Å, where Se had 3 In at 2.68 Å (of which 1 In is now 3.98 Å away), and lies 0.7 Å off the site. At a charge of +3, it has 2 Se at 2.65 Å and 1 In at 2.83 Å, where Se had 3 In at 2.68 Å (of which 2 In are now 4.22 to 4.25 Å away), and lies 1.1 Å off the site, and 2 In atoms have moved 0.8 Å away from the defect's site.", "That near the valence-band top, and at so high a charge, (+3/+1) may not lie in the gap at all, given the error of the correction for the cell's size.", "The remaining notes are on the crystal's structure and ground state.", "The crystal lies 14 meV per atom above another structure of this formula, one from the Materials Project in space group R3m."]}, "run_times": {"this_property": ["Our DFT code, r²SCAN DFPT permittivity and Born charges with their ground state (4 atoms, 147 k-points, 784-point k-mesh for the density and further k-points of its own for the field's response): 30 s on 16 vCPUs (AMD EPYC).", "Our DFT code, RPA@r²SCAN dielectric matrix at one q-point with its ground state (4 atoms, 6 k-points, 957 empty bands, 150 eV screening cutoff): 9 s on 16 vCPUs (AMD EPYC).", "Our DFT code, DD-RSH-CAM single point (4 atoms, 147 k-points): 39 s on 16 vCPUs (AMD EPYC).", "Our DFT code, DD-RSH-CAM's screened stand-in single point with band energies (4 atoms, 147 k-points, bands at 8 k-points): 98 s on 16 vCPUs (AMD EPYC).", "Our DFT code, r²SCAN single point, 2 runs (4 atoms): 6 s (100 k-points) and 10 s (360 k-points) on 4 vCPUs (AMD EPYC).", "Our DFT code, r²SCAN single point with band energies, 5 runs (4 atoms): from 6 s (100 k-points, bands at 11 k-points) to 10 s (100 k-points, bands at 156 k-points) on 4 vCPUs (AMD EPYC), summing to 38 s.", "Our DFT code, HSE06 single point with band energies (4 atoms, 147 k-points, bands at 8 k-points): 80 s on 16 vCPUs (AMD EPYC).", "Our DFT code, r²SCAN DFPT Γ-point phonons, permittivity and Born charges with their ground state (4 atoms, 147 k-points, 784-point k-mesh for the density and further k-points of its own for the field's response): 34 s on 16 vCPUs (AMD EPYC).", "pydefect, finite-size charge corrections, 26 runs: 2 to 3 s each on 4 vCPUs (AMD EPYC), summing to 55 s.", "Its runs, timed or not, include those on the perfect crystal, and the semilocal search for the defect's structures."]}}